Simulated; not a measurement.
{"formula": "BaSrSnSe4", "space_group": "Ama2", "property": "surface energy and band edges", "of": {"face": "(1 1 0)", "termination": "Se, with Se at 0.22 Å and Se at 0.34 Å beneath it as cut"}, "method": {"name": "r²SCAN+rVV10 on a slab, with HSE06 for the band edges that are marked so", "program": "dft", "known_error": "In our tests on ten faces, ionisation energies were on average 0.4 eV off in HSE06 and 0.8 in r²SCAN, and up to 1.1 and 1.7 too low (MgO), and seven faces' affinities 0.3 and 0.4 eV off on average, and up to 0.9 and 1.2; the surface energy is untested."}, "notes": ["The cut breaks 6.9 Ba–Se (3.19 to 3.51 Å) and 1.7 Sr–Se (3.23 Å) bonds per nm², besides 3.4 Sr–Se (3.78 Å) contacts, for the two new faces together.", "The slab is bare and stoichiometric. A learned potential (PET-OMat) chose its cut and starting positions, from which r²SCAN+rVV10 relaxed it, with its middle held. A reconstruction may have been missed.", "The remaining notes are on the crystal's structure and ground state.", "The gap in r²SCAN+rVV10 is typically 20 to 30% too narrow, by our tests.", "With spin–orbit coupling a gap in r²SCAN+rVV10 is usually too narrow, so it needn't be nearer the real one than the gap without."], "values": {"surface_energy_J_per_m2": 0.39, "ionisation_energy_eV": 6.24, "electron_affinity_eV": 3.85, "ionisation_energy_hse06_eV": 6.53, "electron_affinity_hse06_eV": 3.66, "gap_at_face_eV": 2.39, "tensile_surface_stress_averaged_over_directions_N_per_m": 0.5, "outer_atoms_move_out_from_slab_middle_A": {"Se": -0.18}}, "structure": {"cell": {"a": 10.942, "b": 10.936, "c": 7.542}, "sites": [["Ba", "4a", 0, 0, 0], ["Sr", "4b", 0.25, 0.1944, 0.4575], ["Sn", "4b", 0.25, 0.2788, 0.9792], ["Se", "4b", 0.25, 0.0758, 0.8113], ["Se", "4b", 0.25, 0.4396, 0.7395], ["Se", "8c", 0.0605, 0.2785, 0.1739]], "relaxed_in": "r²SCAN+rVV10", "starting_structure": "a calculated one, made by putting other elements into a structure from the Materials Project or the Crystallography Open Database and relaxing it with the learned potential PET-OMat", "slab": {"atoms": 70, "thickness_A": 19.3, "surface_cell": {"a": 7.54, "b": 15.47, "gamma": 90.0}}}, "ground_state": {"method": "r²SCAN+rVV10", "program": "dft", "energy_above_hull_meV_per_atom": 20, "magnetic_order": "none"}, "notes_on_the_results": {"notes": ["The values leave out spin–orbit coupling, which takes the crystal's gap from 2.39 to 2.27 eV, and can move both band edges."]}, "run_times": {"this_property": ["The learned potential PET-OMat, first guess at the structure, which DFT may not use (14 atoms): 10 s on 4 vCPUs (AMD EPYC).", "The learned potential PET-OMat, screening and relaxations of candidate slabs, 3 runs (at most 128 atoms): from 45 s (1 face) to 9.1 min (13 faces) on 16 vCPUs (AMD EPYC), summing to 11 min.", "r²SCAN+rVV10 relaxation in a fixed cell, 6 runs (6 k-points, cell with vacuum): from 34 s (28 atoms, 6 steps) to 2.0 min (70 atoms, 6 steps) on 16 vCPUs, summing to 6.7 min.", "r²SCAN+rVV10 single point, 7 runs (cell with vacuum): from 17 s (42 atoms, 2 k-points) to 63 s (70 atoms, 6 k-points) on 16 vCPUs (AMD EPYC), summing to 3.4 min.", "r²SCAN+rVV10 single point, 5 runs: from 29 s (14 atoms, 30 k-points) to 47 s (28 atoms, 18 k-points) on 4 vCPUs (AMD EPYC), summing to 3.4 min.", "r²SCAN+rVV10 single point with band energies, 3 runs (6 k-points, cell with vacuum): from 88 s (42 atoms, bands at 17 k-points) to 3.4 min (70 atoms, bands at 14 k-points) on 16 vCPUs (AMD EPYC), summing to 6.9 min.", "r²SCAN+rVV10 single point with band energies, 2 runs (14 atoms, bands at 1 k-point): 15 s (18 k-points) and 21 s (32 k-points) on 4 vCPUs (AMD EPYC).", "HSE06 single point (14 atoms, 32 k-points): 37 s on 16 vCPUs (AMD EPYC).", "HSE06 single point, 3 runs (cell with vacuum): from 71 s (28 atoms, 4 k-points) to 84 s (42 atoms, 2 k-points) on 16 vCPUs (AMD EPYC), summing to 3.9 min.", "Together these used 9.0 vCPU-hours.", "These runs were for 3 cuts of its faces together."]}}